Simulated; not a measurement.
{"material": "amorphous Zn₀.₉Al₀.₁O₁.₀₅ on GaN", "family": "amorphous insulators on GaN and silicon carbide", "design": {"channel": "GaN", "host": "Zn", "guest": "Al", "share": 0.1, "nitrogen": 0}, "what": "one periodic stack of amorphous Zn₀.₉Al₀.₁O₁.₀₅ and GaN(0001), with two interfaces", "formula": "Al8Ga120Zn67H18N120O88", "method": "Quenched from the melt with the learned potential PET-MAD, and partly relaxed in r²SCAN with the channel's inner planes held. The barriers use this stack's line-up, HSE06 edges for the channel, and dielectric-dependent PBE0 edges for the vibrating glass. The channel is two mirrored halves, whose backs are capped with hydrogen and face each other across a gap.", "check_against_measurements": {"summary": "Barriers for holes were compared with 18 photoemission values from three groups, mostly of simple oxides on GaN. A change of insulator within one group's values was 0.63 eV off, against 1.03 eV for predicting no change, but among the metal oxides alone it was hardly better than predicting no change. Barriers for electrons failed the same check (1.6 eV off, no better than no change), and oxynitrides, the interface's own dipole and the other properties are unchecked.", "properties": {"barrier for holes": {"bar": "missed, with an error in a change of 0.63 eV, where 0.5 was allowed and predicting no change gives 1.03", "least_change_taken_as_resolved": "0.65 eV"}}, "failed": {"barrier for electrons": "an error in a change of 1.63 eV, against a bar of 0.50 and 1.60 for predicting no change"}}, "known_limit": "Against 12 measured cases on GaN and SiC, ten of this method's conduction edges were within about 0.8 eV, as often high as low. MgO's was about 3 eV too low, and that of an oxide of Al and Ti 1.5 eV too high. So a change in the barrier for electrons between insulators was no better than predicting none.", "caveats": ["By our own rule, a cell is partly crystallised if its cations' strongest Bragg peak is over half a perfect crystal's. Glassy ones have 0.15 to 0.4 of it, and some lie between.", "The hybrid's gaps of these glasses can miss those of real films by about 2 eV either way. Silica's is 9.9 eV against a measured 8.9 (Afanas'ev and Stesmans, 2000), and MgO's barriers on GaN are 2.3 eV for holes and 0.1 for electrons, against a measured 1.2 and 2.8 (Supardan and colleagues, 2019)."], "against_photoemission": "This very pair wasn't compared. In the check's ZnO on GaN, the barrier for holes is 0.71 eV below one group's measured value. This design may miss by another amount.", "quench_ps": 13.8, "partly_crystallised": false, "strongest_bragg_peak_of_the_cations": 0.159, "barriers_ev": {"electrons": -0.175, "holes": 0.363}, "r2scan_gap_at_one_k_point_ev": 0.766, "largest_force_left_ev_angstrom": 0.067, "structure_from_learned_potential": {"lattice_angstrom": [[9.567, 5.524, 0.0], [-9.567, 5.524, 0.0], [0.0, 0.0, 53.358]], "sites_fractional": [["Ga", 0.9994, 0.5014, 0.5256], ["Ga", 0.1683, 0.8352, 0.5257], ["Ga", 0.0016, 0.002, 0.5247], ["Ga", 0.1666, 0.3351, 0.5262], ["Ga", 0.3332, 0.6659, 0.526], ["Ga", 0.3321, 0.167, 0.5257], ["Ga", 0.5013, 0.5024, 0.5258], ["Ga", 0.6661, 0.8334, 0.5257], ["Ga", 0.5026, 0.0019, 0.5268], ["Ga", 0.6653, 0.3342, 0.5259], ["Ga", 0.8354, 0.6673, 0.526], ["Ga", 0.8342, 0.1717, 0.526], ["N", 0.1659, 0.6671, 0.5138], ["N", 0.336, 0.002, 0.5141], ["N", 0.1674, 0.1688, 0.5136], ["N", 0.3344, 0.5008, 0.5136], ["N", 0.5003, 0.8345, 0.5142], ["N", 0.4998, 0.3342, 0.514], ["N", 0.6687, 0.6685, 0.5139], ["N", 0.833, 0.0029, 0.5144], ["N", 0.6665, 0.1674, 0.5139], ["N", 0.8321, 0.4999, 0.5138], ["N", 0.0013, 0.8347, 0.5137], ["N", 0.0007, 0.3347, 0.5136], ["Ga", 0.1665, 0.6666, 0.4773], ["Ga", 0.334, 0.0003, 0.4775], ["Ga", 0.1671, 0.1674, 0.4772], ["Ga", 0.3335, 0.5001, 0.4773], ["Ga", 0.4999, 0.8336, 0.4775], ["Ga", 0.5001, 0.3335, 0.4774], ["Ga", 0.6669, 0.6668, 0.4773], ["Ga", 0.8331, 0.0006, 0.4774], ["Ga", 0.6665, 0.1665, 0.4774], ["Ga", 0.8332, 0.4999, 0.4773], ["Ga", 0.0002, 0.8332, 0.4772], ["Ga", 0.0003, 0.3334, 0.4773], ["N", 0.0, 0.5, 0.4652], ["N", 0.1667, 0.8333, 0.4652], ["N", 0.0, 0.0, 0.4652], ["N", 0.1667, 0.3333, 0.4652], ["N", 0.3333, 0.6667, 0.4652], ["N", 0.3333, 0.1667, 0.4652], ["N", 0.5, 0.5, 0.4652], ["N", 0.6667, 0.8333, 0.4652], ["N", 0.5, 0.0, 0.4652], ["N", 0.6667, 0.3333, 0.4652], ["N", 0.8333, 0.6667, 0.4652], ["N", 0.8333, 0.1667, 0.4652], ["Ga", 0.0, 0.5, 0.4285], ["Ga", 0.1667, 0.8333, 0.4285], ["Ga", 0.0, 0.0, 0.4285], ["Ga", 0.1667, 0.3333, 0.4285], ["Ga", 0.3333, 0.6667, 0.4285], ["Ga", 0.3333, 0.1667, 0.4285], ["Ga", 0.5, 0.5, 0.4285], ["Ga", 0.6667, 0.8333, 0.4285], ["Ga", 0.5, 0.0, 0.4285], ["Ga", 0.6667, 0.3333, 0.4285], ["Ga", 0.8333, 0.6667, 0.4285], ["Ga", 0.8333, 0.1667, 0.4285], ["N", 0.1667, 0.6667, 0.4165], ["N", 0.3333, 1.0, 0.4165], ["N", 0.1667, 0.1667, 0.4165], ["N", 0.3333, 0.5, 0.4165], ["N", 0.5, 0.8333, 0.4165], ["N", 0.5, 0.3333, 0.4165], ["N", 0.6667, 0.6667, 0.4165], ["N", 0.8333, 1.0, 0.4165], ["N", 0.6667, 0.1667, 0.4165], ["N", 0.8333, 0.5, 0.4165], ["N", 0.0, 0.8333, 0.4165], ["N", 1.0, 0.3333, 0.4165], ["Ga", 0.1667, 0.6667, 0.3798], ["Ga", 0.3333, 1.0, 0.3798], ["Ga", 0.1667, 0.1667, 0.3798], ["Ga", 0.3333, 0.5, 0.3798], ["Ga", 0.5, 0.8333, 0.3798], ["Ga", 0.5, 0.3333, 0.3798], ["Ga", 0.6667, 0.6667, 0.3798], ["Ga", 0.8333, 1.0, 0.3798], ["Ga", 0.6667, 0.1667, 0.3798], ["Ga", 0.8333, 0.5, 0.3798], ["Ga", 0.0, 0.8333, 0.3798], ["Ga", 1.0, 0.3333, 0.3798], ["N", 0.0, 0.5, 0.3678], ["N", 0.1667, 0.8333, 0.3678], ["N", 0.0, 0.0, 0.3678], ["N", 0.1667, 0.3333, 0.3678], ["N", 0.3333, 0.6667, 0.3678], ["N", 0.3333, 0.1667, 0.3678], ["N", 0.5, 0.5, 0.3678], ["N", 0.6667, 0.8333, 0.3678], ["N", 0.5, 0.0, 0.3678], ["N", 0.6667, 0.3333, 0.3678], ["N", 0.8333, 0.6667, 0.3678], ["N", 0.8333, 0.1667, 0.3678], ["Ga", 0.0, 0.5, 0.3311], ["Ga", 0.1667, 0.8333, 0.3311], ["Ga", 0.0, 0.0, 0.3311], ["Ga", 0.1667, 0.3333, 0.3311], ["Ga", 0.3333, 0.6667, 0.3311], ["Ga", 0.3333, 0.1667, 0.3311], ["Ga", 0.5, 0.5, 0.3311], ["Ga", 0.6667, 0.8333, 0.3311], ["Ga", 0.5, 0.0, 0.3311], ["Ga", 0.6667, 0.3333, 0.3311], ["Ga", 0.8333, 0.6667, 0.3311], ["Ga", 0.8333, 0.1667, 0.3311], ["N", 0.1667, 0.6667, 0.3191], ["N", 0.3333, 1.0, 0.3191], ["N", 0.1667, 0.1667, 0.3191], ["N", 0.3333, 0.5, 0.3191], ["N", 0.5, 0.8333, 0.3191], ["N", 0.5, 0.3333, 0.3191], ["N", 0.6667, 0.6667, 0.3191], ["N", 0.8333, 1.0, 0.3191], ["N", 0.6667, 0.1667, 0.3191], ["N", 0.8333, 0.5, 0.3191], ["N", 0.0, 0.8333, 0.3191], ["N", 1.0, 0.3333, 0.3191], ["H", 0.3333, 1.0, 0.3], ["H", 0.1667, 0.1667, 0.3], ["H", 0.3333, 0.5, 0.3], ["H", 0.5, 0.8333, 0.3], ["H", 0.6667, 0.6667, 0.3], ["H", 0.6667, 0.1667, 0.3], ["H", 0.8333, 0.5, 0.3], ["H", 0.0, 0.8333, 0.3], ["H", 1.0, 0.3333, 0.3], ["Ga", 0.0025, 0.503, 0.0035], ["Ga", 0.1699, 0.8355, 0.0002], ["Ga", 0.0024, 0.0034, 0.9997], ["Ga", 0.1659, 0.3347, 0.0004], ["Ga", 0.3344, 0.6699, 0.0006], ["Ga", 0.334, 0.1708, 0.9994], ["Ga", 0.4998, 0.4988, 0.9999], ["Ga", 0.669, 0.8389, 0.0008], ["Ga", 0.5031, 0.003, 0.0005], ["Ga", 0.6676, 0.3344, 0.0006], ["Ga", 0.8383, 0.6681, 0.0002], ["Ga", 0.8347, 0.1681, 0.0018], ["N", 0.1699, 0.6708, 0.0131], ["N", 0.336, 0.0038, 0.0113], ["N", 0.1677, 0.1697, 0.0122], ["N", 0.3346, 0.5017, 0.0116], ["N", 0.5016, 0.8353, 0.0124], ["N", 0.501, 0.3355, 0.0122], ["N", 0.6689, 0.6688, 0.0107], ["N", 0.8357, 0.0011, 0.0126], ["N", 0.6674, 0.1683, 0.0126], ["N", 0.8334, 0.5021, 0.0128], ["N", 0.0023, 0.835, 0.0117], ["N", 0.0008, 0.334, 0.013], ["Ga", 0.1678, 0.668, 0.0493], ["Ga", 0.3338, 0.0008, 0.0484], ["Ga", 0.167, 0.167, 0.0486], ["Ga", 0.3335, 0.5001, 0.0485], ["Ga", 0.5002, 0.8336, 0.0489], ["Ga", 0.4998, 0.3334, 0.0486], ["Ga", 0.667, 0.6668, 0.0483], ["Ga", 0.8341, 0.9999, 0.049], ["Ga", 0.6666, 0.1669, 0.049], ["Ga", 0.8327, 0.5002, 0.0492], ["Ga", 0.0005, 0.8337, 0.0485], ["Ga", 0.0005, 0.3329, 0.0494], ["N", 0.0, 0.5, 0.0607], ["N", 0.1667, 0.8333, 0.0607], ["N", 0.0, 0.0, 0.0607], ["N", 0.1667, 0.3333, 0.0607], ["N", 0.3333, 0.6667, 0.0607], ["N", 0.3333, 0.1667, 0.0607], ["N", 0.5, 0.5, 0.0607], ["N", 0.6667, 0.8333, 0.0607], ["N", 0.5, 0.0, 0.0607], ["N", 0.6667, 0.3333, 0.0607], ["N", 0.8333, 0.6667, 0.0607], ["N", 0.8333, 0.1667, 0.0607], ["Ga", 0.0, 0.5, 0.0973], ["Ga", 0.1667, 0.8333, 0.0973], ["Ga", 0.0, 0.0, 0.0973], ["Ga", 0.1667, 0.3333, 0.0973], ["Ga", 0.3333, 0.6667, 0.0973], ["Ga", 0.3333, 0.1667, 0.0973], ["Ga", 0.5, 0.5, 0.0973], ["Ga", 0.6667, 0.8333, 0.0973], ["Ga", 0.5, 0.0, 0.0973], ["Ga", 0.6667, 0.3333, 0.0973], ["Ga", 0.8333, 0.6667, 0.0973], ["Ga", 0.8333, 0.1667, 0.0973], ["N", 0.1667, 0.6667, 0.1093], ["N", 0.3333, 1.0, 0.1093], ["N", 0.1667, 0.1667, 0.1093], ["N", 0.3333, 0.5, 0.1093], ["N", 0.5, 0.8333, 0.1093], ["N", 0.5, 0.3333, 0.1093], ["N", 0.6667, 0.6667, 0.1093], ["N", 0.8333, 1.0, 0.1093], ["N", 0.6667, 0.1667, 0.1093], ["N", 0.8333, 0.5, 0.1093], ["N", 0.0, 0.8333, 0.1093], ["N", 1.0, 0.3333, 0.1093], ["Ga", 0.1667, 0.6667, 0.146], ["Ga", 0.3333, 1.0, 0.146], ["Ga", 0.1667, 0.1667, 0.146], ["Ga", 0.3333, 0.5, 0.146], ["Ga", 0.5, 0.8333, 0.146], ["Ga", 0.5, 0.3333, 0.146], ["Ga", 0.6667, 0.6667, 0.146], ["Ga", 0.8333, 1.0, 0.146], ["Ga", 0.6667, 0.1667, 0.146], ["Ga", 0.8333, 0.5, 0.146], ["Ga", 0.0, 0.8333, 0.146], ["Ga", 1.0, 0.3333, 0.146], ["N", 0.0, 0.5, 0.158], ["N", 0.1667, 0.8333, 0.158], ["N", 0.0, 0.0, 0.158], ["N", 0.1667, 0.3333, 0.158], ["N", 0.3333, 0.6667, 0.158], ["N", 0.3333, 0.1667, 0.158], ["N", 0.5, 0.5, 0.158], ["N", 0.6667, 0.8333, 0.158], ["N", 0.5, 0.0, 0.158], ["N", 0.6667, 0.3333, 0.158], ["N", 0.8333, 0.6667, 0.158], ["N", 0.8333, 0.1667, 0.158], ["Ga", 0.0, 0.5, 0.1947], ["Ga", 0.1667, 0.8333, 0.1947], ["Ga", 0.0, 0.0, 0.1947], ["Ga", 0.1667, 0.3333, 0.1947], ["Ga", 0.3333, 0.6667, 0.1947], ["Ga", 0.3333, 0.1667, 0.1947], ["Ga", 0.5, 0.5, 0.1947], ["Ga", 0.6667, 0.8333, 0.1947], ["Ga", 0.5, 0.0, 0.1947], ["Ga", 0.6667, 0.3333, 0.1947], ["Ga", 0.8333, 0.6667, 0.1947], ["Ga", 0.8333, 0.1667, 0.1947], ["N", 0.1667, 0.6667, 0.2067], ["N", 0.3333, 1.0, 0.2067], ["N", 0.1667, 0.1667, 0.2067], ["N", 0.3333, 0.5, 0.2067], ["N", 0.5, 0.8333, 0.2067], ["N", 0.5, 0.3333, 0.2067], ["N", 0.6667, 0.6667, 0.2067], ["N", 0.8333, 1.0, 0.2067], ["N", 0.6667, 0.1667, 0.2067], ["N", 0.8333, 0.5, 0.2067], ["N", 0.0, 0.8333, 0.2067], ["N", 1.0, 0.3333, 0.2067], ["H", 0.3333, 1.0, 0.2258], ["H", 0.1667, 0.1667, 0.2258], ["H", 0.3333, 0.5, 0.2258], ["H", 0.5, 0.8333, 0.2258], ["H", 0.6667, 0.6667, 0.2258], ["H", 0.6667, 0.1667, 0.2258], ["H", 0.8333, 0.5, 0.2258], ["H", 0.0, 0.8333, 0.2258], ["H", 1.0, 0.3333, 0.2258], ["O", 0.6689, 0.3434, 0.9665], ["Zn", 0.1618, 0.5026, 0.5739], ["Zn", 0.4673, 0.3851, 0.7281], ["Zn", 0.3307, 0.7911, 0.8488], ["Zn", 0.0986, 0.5637, 0.6844], ["O", 0.5832, 0.3216, 0.917], ["O", 0.9798, 0.6312, 0.6358], ["Zn", 0.3709, 0.21, 0.7988], ["O", 0.6307, 0.9725, 0.7922], ["Zn", 0.7526, 0.4252, 0.6743], ["O", 0.2842, 0.3706, 0.737], ["O", 0.1176, 0.5145, 0.8821], ["Zn", 0.7814, 0.5633, 0.7192], ["Zn", 0.195, 0.3702, 0.6232], ["O", 0.2236, 0.8625, 0.8662], ["O", 0.2391, 0.7435, 0.92], ["Zn", 0.9805, 0.0986, 0.8481], ["O", 0.9524, 0.8651, 0.6536], ["O", 0.2657, 0.6458, 0.6617], ["Zn", 0.7622, 0.0889, 0.8893], ["O", 0.3747, 0.8218, 0.7819], ["O", 0.9142, 1.0, 0.8183], ["Zn", 0.2778, 0.1076, 0.6965], ["Zn", 0.2538, 0.6309, 0.7958], ["Zn", 0.0027, 0.8201, 0.5742], ["Zn", 0.5661, 0.27, 0.8823], ["O", 0.4327, 0.9663, 0.8302], ["Zn", 0.1855, 0.4585, 0.8513], ["Zn", 0.5887, 0.5498, 0.6375], ["O", 0.6133, 0.5707, 0.7306], ["Zn", 0.3335, 0.5116, 0.9511], ["Zn", 0.8518, 0.0266, 0.5728], ["O", 0.6917, 0.8304, 0.7637], ["O", 0.5001, 0.0002, 0.5621], ["O", 0.9565, 0.6543, 0.7355], ["O", 0.1567, 0.5318, 0.7164], ["Zn", 0.8172, 0.5498, 0.614], ["O", 0.677, 0.8524, 0.9648], ["Zn", 0.3632, 0.2496, 0.6329], ["Zn", 0.6538, 0.2662, 0.6258], ["O", 0.472, 0.7379, 0.7375], ["Zn", 0.6944, 0.2382, 0.9233], ["O", 0.6714, 0.3179, 0.5607], ["Zn", 0.3616, 0.8625, 0.9486], ["Zn", 0.4962, 0.5597, 0.8087], ["Zn", 0.675, 0.6829, 0.9566], ["O", 0.8242, 0.3759, 0.6048], ["O", 0.8243, 0.035, 0.6664], ["Zn", 0.8566, 0.8528, 0.6198], ["O", 0.4098, 0.7366, 0.878], ["Zn", 0.3277, 0.0486, 0.7539], ["Zn", 0.939, 0.2455, 0.6712], ["Zn", 0.5758, 0.8742, 0.5848], ["Zn", 0.9835, 0.4448, 0.6311], ["Zn", 0.6402, 0.9921, 0.672], ["O", 0.9838, 0.4783, 0.5602], ["Zn", 0.0344, 0.0473, 0.6719], ["O", 0.8854, 0.0316, 0.8796], ["Zn", 0.4595, 0.9981, 0.6239], ["Zn", 0.3197, 0.0327, 0.8468], ["O", 0.9986, 0.0009, 0.5596], ["O", 0.6814, 0.0553, 0.9225], ["O", 0.6017, 0.7033, 0.6578], ["Zn", 0.932, 0.4001, 0.8901], ["O", 0.6834, 0.3683, 0.7076], ["Zn", 0.3218, 0.8293, 0.5732], ["O", 0.7715, 0.9573, 0.6058], ["Zn", 0.6025, 0.1944, 0.7218], ["O", 0.1577, 0.3423, 0.9651], ["Zn", 0.1537, 0.8401, 0.8971], ["O", 0.1735, 0.8258, 0.9652], ["Zn", 0.4081, 0.6077, 0.6591], ["Al", 0.6841, 0.0091, 0.9534], ["Al", 0.3222, 0.2918, 0.8458], ["O", 0.5244, 0.9941, 0.9656], ["O", 0.3096, 0.5226, 0.9168], ["Zn", 0.7203, 0.8872, 0.8115], ["O", 0.2275, 0.1158, 0.8279], ["O", 0.7244, 0.6564, 0.6099], ["O", 0.4305, 0.6157, 0.7817], ["Zn", 0.1517, 0.3636, 0.7113], ["O", 0.0185, 0.0071, 0.9657], ["O", 0.1717, 0.8446, 0.5603], ["O", 0.5042, 0.5108, 0.9639], ["Zn", 0.934, 0.024, 0.7182], ["O", 0.0488, 0.2019, 0.6936], ["Zn", 0.8337, 0.4905, 0.951], ["O", 0.4208, 0.8324, 0.6051], ["O", 0.51, 0.508, 0.5605], ["Zn", 0.0892, 0.82, 0.7177], ["O", 0.1734, 0.3433, 0.5606], ["Zn", 0.0624, 0.5769, 0.745], ["O", 0.2513, 0.2563, 0.6045], ["Zn", 0.2477, 0.7022, 0.6255], ["O", 0.3794, 0.4359, 0.6423], ["O", 0.3238, 0.6669, 0.5602], ["Zn", 0.3468, 0.362, 0.574], ["Zn", 0.4894, 0.6537, 0.8574], ["O", 0.1459, 0.2698, 0.8541], ["O", 0.7444, 0.254, 0.883], ["O", 0.4788, 0.9449, 0.6894], ["O", 0.336, 0.1944, 0.9653], ["O", 0.1621, 0.2026, 0.9146], ["O", 0.6446, 0.0995, 0.64], ["O", 0.8954, 0.3915, 0.9266], ["O", 0.3836, 0.4551, 0.8658], ["O", 0.4631, 0.1703, 0.6118], ["O", 0.7601, 0.8511, 0.712], ["Zn", 0.2757, 0.363, 0.8952], ["O", 0.4482, 0.1101, 0.7837], ["Zn", 0.9821, 0.3259, 0.9515], ["Zn", 0.3063, 0.8401, 0.6732], ["O", 0.8288, 0.1564, 0.9672], ["Zn", 0.82, 0.1001, 0.6298], ["Zn", 0.0792, 0.0471, 0.8018], ["Zn", 0.0196, 0.03, 0.9014], ["Al", 0.8299, 0.3367, 0.5724], ["Zn", 0.7523, 0.0405, 0.7582], ["O", 0.9971, 0.4989, 0.9691], ["Zn", 0.6731, 0.6594, 0.5744], ["Zn", 0.4922, 0.1673, 0.5748], ["O", 0.2406, 0.1155, 0.6602], ["Zn", 0.1585, 0.9591, 0.6344], ["O", 0.4071, 0.1912, 0.7239], ["O", 0.1089, 0.7517, 0.6834], ["O", 0.9438, 0.1262, 0.748], ["Zn", 0.168, 0.1748, 0.9496], ["O", 0.2612, 0.6153, 0.8308], ["O", 0.8401, 0.6705, 0.5606], ["Zn", 0.3072, 0.5521, 0.7488], ["O", 0.6101, 0.055, 0.7392], ["Zn", 0.1577, 0.0995, 0.5819], ["Al", 0.2747, 0.6345, 0.8986], ["O", 0.3336, 0.1772, 0.5607], ["O", 0.8331, 0.1833, 0.5618], ["O", 0.6096, 0.717, 0.8297], ["O", 0.8414, 0.6697, 0.9635], ["O", 0.4075, 0.2171, 0.8642], ["Al", 0.4726, 0.9807, 0.7983], ["O", 0.0813, 0.985, 0.7064], ["O", 0.4169, 0.3735, 0.8176], ["Al", 0.64, 0.7411, 0.7345], ["O", 0.8198, 0.6328, 0.6826], ["Al", 0.5161, 0.795, 0.772], ["O", 0.1621, 0.5211, 0.6107], ["Zn", 0.0228, 0.8527, 0.9502], ["Zn", 0.1408, 0.6396, 0.9503], ["Zn", 0.502, 0.3203, 0.9483], ["O", 0.2721, 0.893, 0.7328], ["Zn", 0.7542, 0.7731, 0.6797], ["O", 0.9258, 0.4124, 0.6698], ["Al", 0.9684, 0.7163, 0.663], ["O", 0.6788, 0.8355, 0.5609], ["O", 0.2758, 0.8821, 0.6389], ["Zn", 0.136, 0.2112, 0.7543], ["O", 0.3246, 0.6723, 0.9659], ["O", 0.2028, 0.1148, 0.7743], ["Zn", 0.4402, 0.8893, 0.7248], ["O", 0.0314, 0.8755, 0.9149], ["O", 0.6631, 0.4235, 0.643], ["O", 0.9998, 0.2694, 0.6352], ["O", 0.1449, 0.5206, 0.7687], ["O", 0.0508, 0.9322, 0.605]]}, "structure_after_r2scan": {"lattice_angstrom": [[9.567, 5.524, 0.0], [-9.567, 5.524, 0.0], [0.0, 0.0, 53.358]], "sites_fractional": [["Ga", 0.9978, 0.4986, 0.5258], ["Ga", 0.1674, 0.833, 0.5256], ["Ga", 0.0011, 0.0002, 0.5249], ["Ga", 0.1662, 0.3328, 0.5262], ["Ga", 0.3311, 0.6629, 0.5259], ["Ga", 0.3313, 0.1649, 0.5258], ["Ga", 0.4999, 0.5001, 0.526], ["Ga", 0.6641, 0.8304, 0.5257], ["Ga", 0.5013, 0.9994, 0.5269], ["Ga", 0.6642, 0.3317, 0.526], ["Ga", 0.8343, 0.6656, 0.5259], ["Ga", 0.8331, 0.1691, 0.526], ["N", 0.164, 0.6645, 0.5137], ["N", 0.335, 0.0001, 0.514], ["N", 0.1667, 0.1667, 0.5136], ["N", 0.3336, 0.4987, 0.5136], ["N", 0.4987, 0.832, 0.5142], ["N", 0.4991, 0.3324, 0.5141], ["N", 0.6673, 0.6661, 0.5138], ["N", 0.832, 0.0005, 0.5144], ["N", 0.6658, 0.1654, 0.5138], ["N", 0.8311, 0.4979, 0.5139], ["N", 0.0004, 0.833, 0.5136], ["N", 0.9999, 0.3326, 0.5137], ["Ga", 0.1662, 0.6662, 0.4774], ["Ga", 0.334, 0.0002, 0.4775], ["Ga", 0.1671, 0.1672, 0.4773], ["Ga", 0.3334, 0.4999, 0.4774], ["Ga", 0.4996, 0.8334, 0.4776], ["Ga", 0.5001, 0.3333, 0.4775], ["Ga", 0.6667, 0.6664, 0.4774], ["Ga", 0.833, 0.0004, 0.4775], ["Ga", 0.6663, 0.1662, 0.4775], ["Ga", 0.8331, 0.4997, 0.4774], ["Ga", 0.0002, 0.8331, 0.4772], ["Ga", 0.0002, 0.3333, 0.4774], ["N", 0.0, 0.5, 0.4652], ["N", 0.1667, 0.8333, 0.4652], ["N", 0.0, 0.0, 0.4652], ["N", 0.1667, 0.3333, 0.4652], ["N", 0.3333, 0.6667, 0.4652], ["N", 0.3333, 0.1667, 0.4652], ["N", 0.5, 0.5, 0.4652], ["N", 0.6667, 0.8333, 0.4652], ["N", 0.5, 0.0, 0.4652], ["N", 0.6667, 0.3333, 0.4652], ["N", 0.8333, 0.6667, 0.4652], ["N", 0.8333, 0.1667, 0.4652], ["Ga", 0.0, 0.5, 0.4285], ["Ga", 0.1667, 0.8333, 0.4285], ["Ga", 0.0, 0.0, 0.4285], ["Ga", 0.1667, 0.3333, 0.4285], ["Ga", 0.3333, 0.6667, 0.4285], ["Ga", 0.3333, 0.1667, 0.4285], ["Ga", 0.5, 0.5, 0.4285], ["Ga", 0.6667, 0.8333, 0.4285], ["Ga", 0.5, 0.0, 0.4285], ["Ga", 0.6667, 0.3333, 0.4285], ["Ga", 0.8333, 0.6667, 0.4285], ["Ga", 0.8333, 0.1667, 0.4285], ["N", 0.1667, 0.6667, 0.4165], ["N", 0.3333, 1.0, 0.4165], ["N", 0.1667, 0.1667, 0.4165], ["N", 0.3333, 0.5, 0.4165], ["N", 0.5, 0.8333, 0.4165], ["N", 0.5, 0.3333, 0.4165], ["N", 0.6667, 0.6667, 0.4165], ["N", 0.8333, 1.0, 0.4165], ["N", 0.6667, 0.1667, 0.4165], ["N", 0.8333, 0.5, 0.4165], ["N", 0.0, 0.8333, 0.4165], ["N", 1.0, 0.3333, 0.4165], ["Ga", 0.1667, 0.6667, 0.3798], ["Ga", 0.3333, 1.0, 0.3798], ["Ga", 0.1667, 0.1667, 0.3798], ["Ga", 0.3333, 0.5, 0.3798], ["Ga", 0.5, 0.8333, 0.3798], ["Ga", 0.5, 0.3333, 0.3798], ["Ga", 0.6667, 0.6667, 0.3798], ["Ga", 0.8333, 1.0, 0.3798], ["Ga", 0.6667, 0.1667, 0.3798], ["Ga", 0.8333, 0.5, 0.3798], ["Ga", 0.0, 0.8333, 0.3798], ["Ga", 1.0, 0.3333, 0.3798], ["N", 0.0, 0.5, 0.3678], ["N", 0.1667, 0.8333, 0.3678], ["N", 0.0, 0.0, 0.3678], ["N", 0.1667, 0.3333, 0.3678], ["N", 0.3333, 0.6667, 0.3678], ["N", 0.3333, 0.1667, 0.3678], ["N", 0.5, 0.5, 0.3678], ["N", 0.6667, 0.8333, 0.3678], ["N", 0.5, 0.0, 0.3678], ["N", 0.6667, 0.3333, 0.3678], ["N", 0.8333, 0.6667, 0.3678], ["N", 0.8333, 0.1667, 0.3678], ["Ga", 0.0, 0.5, 0.3311], ["Ga", 0.1667, 0.8333, 0.3311], ["Ga", 0.0, 0.0, 0.3311], ["Ga", 0.1667, 0.3333, 0.3311], ["Ga", 0.3333, 0.6667, 0.3311], ["Ga", 0.3333, 0.1667, 0.3311], ["Ga", 0.5, 0.5, 0.3311], ["Ga", 0.6667, 0.8333, 0.3311], ["Ga", 0.5, 0.0, 0.3311], ["Ga", 0.6667, 0.3333, 0.3311], ["Ga", 0.8333, 0.6667, 0.3311], ["Ga", 0.8333, 0.1667, 0.3311], ["N", 0.1667, 0.6667, 0.3191], ["N", 0.3333, 1.0, 0.3191], ["N", 0.1667, 0.1667, 0.3191], ["N", 0.3333, 0.5, 0.3191], ["N", 0.5, 0.8333, 0.3191], ["N", 0.5, 0.3333, 0.3191], ["N", 0.6667, 0.6667, 0.3191], ["N", 0.8333, 1.0, 0.3191], ["N", 0.6667, 0.1667, 0.3191], ["N", 0.8333, 0.5, 0.3191], ["N", 0.0, 0.8333, 0.3191], ["N", 1.0, 0.3333, 0.3191], ["H", 0.3333, 1.0, 0.3], ["H", 0.1667, 0.1667, 0.3], ["H", 0.3333, 0.5, 0.3], ["H", 0.5, 0.8333, 0.3], ["H", 0.6667, 0.6667, 0.3], ["H", 0.6667, 0.1667, 0.3], ["H", 0.8333, 0.5, 0.3], ["H", 0.0, 0.8333, 0.3], ["H", 1.0, 0.3333, 0.3], ["Ga", 0.0018, 0.5019, 0.0031], ["Ga", 0.1694, 0.8346, 0.9997], ["Ga", 0.0013, 0.002, 0.9994], ["Ga", 0.1644, 0.3333, 0.9999], ["Ga", 0.334, 0.6692, 0.0002], ["Ga", 0.3325, 0.1697, 0.9989], ["Ga", 0.4986, 0.4976, 0.9994], ["Ga", 0.6683, 0.8381, 0.0004], ["Ga", 0.5022, 0.0022, 0.9999], ["Ga", 0.6664, 0.3335, 0.0004], ["Ga", 0.8378, 0.6668, 0.9998], ["Ga", 0.8336, 0.1669, 0.0013], ["N", 0.1693, 0.6698, 0.0129], ["N", 0.3355, 0.0031, 0.011], ["N", 0.1666, 0.1686, 0.012], ["N", 0.3337, 0.5006, 0.0114], ["N", 0.5011, 0.8347, 0.0122], ["N", 0.4996, 0.3344, 0.0121], ["N", 0.6683, 0.668, 0.0105], ["N", 0.835, 0.0003, 0.0124], ["N", 0.6666, 0.1674, 0.0124], ["N", 0.833, 0.5012, 0.0126], ["N", 0.0017, 0.8338, 0.0115], ["N", 0.9998, 0.3329, 0.0128], ["Ga", 0.1677, 0.6679, 0.0491], ["Ga", 0.3338, 0.0008, 0.0482], ["Ga", 0.1668, 0.1669, 0.0484], ["Ga", 0.3333, 0.4999, 0.0484], ["Ga", 0.5001, 0.8336, 0.0487], ["Ga", 0.4995, 0.3332, 0.0485], ["Ga", 0.6669, 0.6667, 0.0482], ["Ga", 0.834, 1.0, 0.0488], ["Ga", 0.6664, 0.1667, 0.0488], ["Ga", 0.8326, 0.5002, 0.0491], ["Ga", 0.0004, 0.8335, 0.0484], ["Ga", 0.0002, 0.3327, 0.0492], ["N", 0.0, 0.5, 0.0607], ["N", 0.1667, 0.8333, 0.0607], ["N", 0.0, 0.0, 0.0607], ["N", 0.1667, 0.3333, 0.0607], ["N", 0.3333, 0.6667, 0.0607], ["N", 0.3333, 0.1667, 0.0607], ["N", 0.5, 0.5, 0.0607], ["N", 0.6667, 0.8333, 0.0607], ["N", 0.5, 0.0, 0.0607], ["N", 0.6667, 0.3333, 0.0607], ["N", 0.8333, 0.6667, 0.0607], ["N", 0.8333, 0.1667, 0.0607], ["Ga", 0.0, 0.5, 0.0973], ["Ga", 0.1667, 0.8333, 0.0973], ["Ga", 0.0, 0.0, 0.0973], ["Ga", 0.1667, 0.3333, 0.0973], ["Ga", 0.3333, 0.6667, 0.0973], ["Ga", 0.3333, 0.1667, 0.0973], ["Ga", 0.5, 0.5, 0.0973], ["Ga", 0.6667, 0.8333, 0.0973], ["Ga", 0.5, 0.0, 0.0973], ["Ga", 0.6667, 0.3333, 0.0973], ["Ga", 0.8333, 0.6667, 0.0973], ["Ga", 0.8333, 0.1667, 0.0973], ["N", 0.1667, 0.6667, 0.1093], ["N", 0.3333, 1.0, 0.1093], ["N", 0.1667, 0.1667, 0.1093], ["N", 0.3333, 0.5, 0.1093], ["N", 0.5, 0.8333, 0.1093], ["N", 0.5, 0.3333, 0.1093], ["N", 0.6667, 0.6667, 0.1093], ["N", 0.8333, 1.0, 0.1093], ["N", 0.6667, 0.1667, 0.1093], ["N", 0.8333, 0.5, 0.1093], ["N", 0.0, 0.8333, 0.1093], ["N", 1.0, 0.3333, 0.1093], ["Ga", 0.1667, 0.6667, 0.146], ["Ga", 0.3333, 1.0, 0.146], ["Ga", 0.1667, 0.1667, 0.146], ["Ga", 0.3333, 0.5, 0.146], ["Ga", 0.5, 0.8333, 0.146], ["Ga", 0.5, 0.3333, 0.146], ["Ga", 0.6667, 0.6667, 0.146], ["Ga", 0.8333, 1.0, 0.146], ["Ga", 0.6667, 0.1667, 0.146], ["Ga", 0.8333, 0.5, 0.146], ["Ga", 0.0, 0.8333, 0.146], ["Ga", 1.0, 0.3333, 0.146], ["N", 0.0, 0.5, 0.158], ["N", 0.1667, 0.8333, 0.158], ["N", 0.0, 0.0, 0.158], ["N", 0.1667, 0.3333, 0.158], ["N", 0.3333, 0.6667, 0.158], ["N", 0.3333, 0.1667, 0.158], ["N", 0.5, 0.5, 0.158], ["N", 0.6667, 0.8333, 0.158], ["N", 0.5, 0.0, 0.158], ["N", 0.6667, 0.3333, 0.158], ["N", 0.8333, 0.6667, 0.158], ["N", 0.8333, 0.1667, 0.158], ["Ga", 0.0, 0.5, 0.1947], ["Ga", 0.1667, 0.8333, 0.1947], ["Ga", 0.0, 0.0, 0.1947], ["Ga", 0.1667, 0.3333, 0.1947], ["Ga", 0.3333, 0.6667, 0.1947], ["Ga", 0.3333, 0.1667, 0.1947], ["Ga", 0.5, 0.5, 0.1947], ["Ga", 0.6667, 0.8333, 0.1947], ["Ga", 0.5, 0.0, 0.1947], ["Ga", 0.6667, 0.3333, 0.1947], ["Ga", 0.8333, 0.6667, 0.1947], ["Ga", 0.8333, 0.1667, 0.1947], ["N", 0.1667, 0.6667, 0.2067], ["N", 0.3333, 1.0, 0.2067], ["N", 0.1667, 0.1667, 0.2067], ["N", 0.3333, 0.5, 0.2067], ["N", 0.5, 0.8333, 0.2067], ["N", 0.5, 0.3333, 0.2067], ["N", 0.6667, 0.6667, 0.2067], ["N", 0.8333, 1.0, 0.2067], ["N", 0.6667, 0.1667, 0.2067], ["N", 0.8333, 0.5, 0.2067], ["N", 0.0, 0.8333, 0.2067], ["N", 1.0, 0.3333, 0.2067], ["H", 0.3333, 1.0, 0.2258], ["H", 0.1667, 0.1667, 0.2258], ["H", 0.3333, 0.5, 0.2258], ["H", 0.5, 0.8333, 0.2258], ["H", 0.6667, 0.6667, 0.2258], ["H", 0.6667, 0.1667, 0.2258], ["H", 0.8333, 0.5, 0.2258], ["H", 0.0, 0.8333, 0.2258], ["H", 1.0, 0.3333, 0.2258], ["O", 0.6655, 0.3434, 0.9664], ["Zn", 0.1573, 0.4938, 0.5743], ["Zn", 0.4534, 0.3824, 0.7294], ["Zn", 0.3227, 0.7804, 0.8488], ["Zn", 0.0772, 0.5413, 0.6847], ["O", 0.5757, 0.3116, 0.9165], ["O", 0.9666, 0.6159, 0.637], ["Zn", 0.3607, 0.1972, 0.7991], ["O", 0.615, 0.9584, 0.7917], ["Zn", 0.7432, 0.417, 0.6745], ["O", 0.2701, 0.3642, 0.7372], ["O", 0.1108, 0.508, 0.8817], ["Zn", 0.7717, 0.5659, 0.7186], ["Zn", 0.1886, 0.3559, 0.6246], ["O", 0.211, 0.8483, 0.866], ["O", 0.2356, 0.7385, 0.9198], ["Zn", 0.9708, 0.0806, 0.846], ["O", 0.9576, 0.8634, 0.6539], ["O", 0.2448, 0.6188, 0.6621], ["Zn", 0.7581, 0.0821, 0.8882], ["O", 0.3584, 0.8148, 0.7809], ["O", 0.9022, 0.9807, 0.8163], ["Zn", 0.2831, 0.0719, 0.7006], ["Zn", 0.2415, 0.6223, 0.7956], ["Zn", 0.0011, 0.8148, 0.5745], ["Zn", 0.5545, 0.262, 0.8819], ["O", 0.4196, 0.9543, 0.8301], ["Zn", 0.1775, 0.448, 0.851], ["Zn", 0.584, 0.5449, 0.6393], ["O", 0.6014, 0.5654, 0.7306], ["Zn", 0.3313, 0.5084, 0.9509], ["Zn", 0.8484, 0.0194, 0.5726], ["O", 0.6803, 0.8182, 0.765], ["O", 0.4955, 0.9943, 0.5619], ["O", 0.9441, 0.649, 0.7368], ["O", 0.135, 0.5146, 0.7173], ["Zn", 0.8051, 0.534, 0.6155], ["O", 0.6749, 0.8498, 0.9645], ["Zn", 0.3631, 0.2403, 0.6346], ["Zn", 0.6462, 0.2515, 0.6266], ["O", 0.4636, 0.7356, 0.7376], ["Zn", 0.6896, 0.23, 0.922], ["O", 0.6683, 0.3122, 0.5607], ["Zn", 0.3603, 0.8589, 0.9479], ["Zn", 0.4751, 0.5451, 0.808], ["Zn", 0.6739, 0.6806, 0.9567], ["O", 0.8166, 0.3636, 0.6054], ["O", 0.8058, 0.0061, 0.6659], ["Zn", 0.8584, 0.8447, 0.6203], ["O", 0.4035, 0.7265, 0.8777], ["Zn", 0.3302, 0.0485, 0.7537], ["Zn", 0.9176, 0.2189, 0.6711], ["Zn", 0.573, 0.8588, 0.5861], ["Zn", 0.9751, 0.4286, 0.6318], ["Zn", 0.6223, 0.9674, 0.67], ["O", 0.9788, 0.471, 0.5603], ["Zn", 0.0547, 0.0448, 0.6741], ["O", 0.8754, 0.018, 0.8781], ["Zn", 0.449, 0.9818, 0.6244], ["Zn", 0.3062, 0.0195, 0.8468], ["O", 0.9988, 0.9977, 0.5597], ["O", 0.679, 0.048, 0.9217], ["O", 0.5881, 0.6962, 0.6589], ["Zn", 0.9252, 0.3937, 0.8896], ["O", 0.7006, 0.3714, 0.7089], ["Zn", 0.3192, 0.8238, 0.5734], ["O", 0.7684, 0.943, 0.6053], ["Zn", 0.6094, 0.203, 0.7246], ["O", 0.154, 0.3391, 0.9647], ["Zn", 0.1427, 0.8304, 0.8968], ["O", 0.1728, 0.8235, 0.9648], ["Zn", 0.3945, 0.59, 0.6615], ["Al", 0.6818, 0.0062, 0.9529], ["Al", 0.3062, 0.2779, 0.8454], ["O", 0.5224, 0.9923, 0.965], ["O", 0.3007, 0.5144, 0.9167], ["Zn", 0.7102, 0.8639, 0.8078], ["O", 0.2122, 0.1, 0.828], ["O", 0.7196, 0.6474, 0.6108], ["O", 0.4145, 0.6076, 0.7811], ["Zn", 0.1263, 0.3437, 0.7127], ["O", 0.0148, 0.003, 0.9653], ["O", 0.1695, 0.8395, 0.5601], ["O", 0.5025, 0.5089, 0.9635], ["Zn", 0.9269, 0.0145, 0.7195], ["O", 0.0307, 0.1839, 0.694], ["Zn", 0.8312, 0.4854, 0.9507], ["O", 0.4148, 0.8179, 0.6049], ["O", 0.5073, 0.5046, 0.5606], ["Zn", 0.0772, 0.8072, 0.7186], ["O", 0.174, 0.3386, 0.5605], ["Zn", 0.0378, 0.5575, 0.7455], ["O", 0.2531, 0.25, 0.6052], ["Zn", 0.242, 0.6846, 0.6256], ["O", 0.3734, 0.4239, 0.6438], ["O", 0.3166, 0.6595, 0.56], ["Zn", 0.3464, 0.3574, 0.5749], ["Zn", 0.4779, 0.642, 0.856], ["O", 0.1299, 0.2567, 0.8524], ["O", 0.7372, 0.2465, 0.8822], ["O", 0.4637, 0.9212, 0.6875], ["O", 0.3317, 0.1922, 0.9649], ["O", 0.1477, 0.1938, 0.9141], ["O", 0.6382, 0.083, 0.639], ["O", 0.8891, 0.3854, 0.9262], ["O", 0.368, 0.4419, 0.8653], ["O", 0.4559, 0.1554, 0.6121], ["O", 0.753, 0.845, 0.7131], ["Zn", 0.2639, 0.3546, 0.8951], ["O", 0.4447, 0.1045, 0.7839], ["Zn", 0.9789, 0.3227, 0.9509], ["Zn", 0.2862, 0.8141, 0.6734], ["O", 0.8258, 0.1538, 0.9667], ["Zn", 0.8136, 0.0822, 0.6298], ["Zn", 0.0698, 0.0297, 0.8008], ["Zn", 0.0076, 0.0202, 0.9007], ["Al", 0.8255, 0.3295, 0.5729], ["Zn", 0.7457, 0.0341, 0.7592], ["O", 0.9952, 0.4958, 0.9687], ["Zn", 0.6716, 0.6527, 0.5752], ["Zn", 0.4885, 0.1599, 0.5754], ["O", 0.249, 0.0997, 0.6622], ["Zn", 0.1565, 0.9484, 0.6352], ["O", 0.4176, 0.1985, 0.7257], ["O", 0.0916, 0.7317, 0.6845], ["O", 0.9371, 0.1206, 0.7491], ["Zn", 0.1629, 0.1714, 0.949], ["O", 0.2585, 0.6057, 0.8305], ["O", 0.838, 0.6683, 0.5603], ["Zn", 0.2905, 0.5463, 0.7481], ["O", 0.6096, 0.0514, 0.7388], ["Zn", 0.1578, 0.0934, 0.5826], ["Al", 0.268, 0.6271, 0.8984], ["O", 0.3325, 0.1737, 0.5607], ["O", 0.8302, 0.1773, 0.5617], ["O", 0.5984, 0.7019, 0.8283], ["O", 0.8395, 0.6662, 0.9631], ["O", 0.3959, 0.2059, 0.8637], ["Al", 0.4606, 0.9701, 0.7983], ["O", 0.077, 0.9773, 0.7083], ["O", 0.3975, 0.3593, 0.817], ["Al", 0.6305, 0.735, 0.7351], ["O", 0.8033, 0.6279, 0.6818], ["Al", 0.5017, 0.7874, 0.7718], ["O", 0.1524, 0.5039, 0.6109], ["Zn", 0.0211, 0.8494, 0.9499], ["Zn", 0.1396, 0.6365, 0.9501], ["Zn", 0.4992, 0.3152, 0.948], ["O", 0.2793, 0.9171, 0.7265], ["Zn", 0.7526, 0.7897, 0.6787], ["O", 0.9086, 0.3889, 0.6692], ["Al", 0.9566, 0.7063, 0.6635], ["O", 0.675, 0.8293, 0.5606], ["O", 0.2658, 0.8611, 0.6388], ["Zn", 0.1299, 0.2031, 0.7552], ["O", 0.3239, 0.6708, 0.9656], ["O", 0.196, 0.1011, 0.7738], ["Zn", 0.4432, 0.8911, 0.7233], ["O", 0.0209, 0.8664, 0.9146], ["O", 0.6478, 0.4072, 0.6434], ["O", 0.9917, 0.2508, 0.6357], ["O", 0.1281, 0.5102, 0.7691], ["O", 0.0515, 0.9255, 0.6052]]}, "definitions": "The barrier for holes is the channel's valence edge less the insulator's, and that for electrons is the insulator's conduction edge less the channel's. By our own rule, the glass's valence edge passes over one filled level for every 20 anions, which in oxides usually puts it 0.2 to 0.7 eV under the highest, and with nitrogen can put it further. Its conduction edge passes over up to as many empty levels that are spread over fewer than ten atoms.", "run_times": ["r²SCAN and HSE06 on the channel's crystal (4 atoms): 11 s on 16 vCPUs (Intel Xeon).", "melt, quench and vibrations of the glass with PET-MAD, 6 runs (131 atoms): 2,830 to 7,394 s each on 4 vCPUs (AMD EPYC).", "r²SCAN relaxation of the glass in the DFT code, 6 runs (131 atoms): 247 to 919 s each on 16 vCPUs (AMD EPYC).", "levels of the glass in the DFT code, once with HSE06 and twice with dielectric-dependent PBE0, 6 runs (131 atoms): 426 to 666 s each on 16 vCPUs (AMD EPYC).", "melt and quench of the insulator on the channel with PET-MAD, 10 runs (331 atoms): 1,377 to 3,104 s each on 16 vCPUs (AMD EPYC).", "r²SCAN relaxation of the stack in the DFT code, 10 runs (421 atoms): 459 to 1,028 s each on 16 vCPUs (AMD EPYC, Intel Xeon)."]}